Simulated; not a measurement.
{"formula": "SrS", "space_group": "Fm-3m", "property": "surface energy and band edges", "of": {"face": "(1 0 0)", "termination": "SrS, with SrS at 3.01 Å beneath it as cut"}, "method": {"name": "r²SCAN+rVV10 on a slab, with HSE06 for the band edges that are marked so", "program": "dft", "known_error": "In our tests on ten faces, ionisation energies were on average 0.4 eV off in HSE06 and 0.8 in r²SCAN, and up to 1.1 and 1.7 too low (MgO), and seven faces' affinities 0.3 and 0.4 eV off on average, and up to 0.9 and 1.2; the surface energy is untested."}, "notes": ["The cut breaks 11.1 Sr–S (3.01 Å) bonds per nm², for the two new faces together.", "The slab is bare and stoichiometric. A learned potential (PET-OMat) chose its cut and starting positions, from which r²SCAN+rVV10 relaxed it, with its middle held. A reconstruction may have been missed.", "The remaining notes are on the crystal's structure and ground state.", "The gap in r²SCAN+rVV10 is typically 20 to 30% too narrow, by our tests."], "values": {"surface_energy_J_per_m2": 0.57, "ionisation_energy_eV": 4.84, "electron_affinity_eV": 1.99, "ionisation_energy_hse06_eV": 5.17, "electron_affinity_hse06_eV": 1.73, "gap_at_face_eV": 2.85, "tensile_surface_stress_averaged_over_directions_N_per_m": 0.9, "outer_atoms_move_out_from_slab_middle_A": {"Sr": -0.05, "S": 0.0}}, "structure": {"cell": {"a": 6.016}, "sites": [["Sr", "4a", 0, 0, 0], ["S", "4b", 0.5, 0.5, 0.5]], "relaxed_in": "r²SCAN+rVV10", "starting_structure": "a measured one from the Crystallography Open Database", "slab": {"atoms": 14, "thickness_A": 21.1, "surface_cell": {"a": 4.25, "b": 4.25, "gamma": 90.0}}}, "ground_state": {"method": "r²SCAN+rVV10", "program": "dft", "energy_above_hull_meV_per_atom": 0, "magnetic_order": "none"}, "run_times": {"this_property": ["The learned potential PET-OMat, first guess at the structure, which DFT may not use (2 atoms): 9 s on 4 vCPUs (AMD EPYC).", "The learned potential PET-OMat, screening and relaxations of candidate slabs, 3 runs (at most 128 atoms): from 22 s (1 face) to 51 s (8 faces) on 16 vCPUs (AMD EPYC), summing to 2.0 min.", "r²SCAN+rVV10 relaxation in a fixed cell, 2 runs (16 k-points, cell with vacuum): 8 s (10 atoms, 3 steps) and 14 s (14 atoms, 2 steps) on 4 vCPUs (AMD EPYC).", "r²SCAN+rVV10 relaxation in a fixed cell, 8 runs (cell with vacuum): from 7 s (14 atoms, 12 k-points, 4 steps) to 44 s (64 atoms, 6 k-points, 4 steps) on 16 vCPUs (AMD EPYC), summing to 2.5 min.", "r²SCAN+rVV10 single point, 13 runs: from 4 s (2 atoms, 200 k-points) to 40 s (28 atoms, 4 k-points, cell with vacuum) on 4 vCPUs (AMD EPYC), summing to 2.9 min.", "r²SCAN+rVV10 single point, 7 runs (cell with vacuum): from 10 s (24 atoms, 16 k-points) to 45 s (64 atoms, 8 k-points) on 16 vCPUs (AMD EPYC), summing to 2.4 min.", "r²SCAN+rVV10 single point with band energies, 5 runs (cell with vacuum): from 10 s (14 atoms, 25 k-points, bands at 23 k-points) to 94 s (64 atoms, 8 k-points, bands at 14 k-points) on 16 vCPUs (AMD EPYC), summing to 3.1 min.", "r²SCAN+rVV10 single point with band energies, 2 runs (2 atoms, bands at 1 k-point): 5 s (6×6×6 k-mesh) and 5 s (5×5×5 k-mesh) on 4 vCPUs (AMD EPYC).", "HSE06 single point (2 atoms, 6×6×6 k-mesh): 4 s on 16 vCPUs (AMD EPYC).", "HSE06 single point, 5 runs (cell with vacuum): from 19 s (10 atoms, 9 k-points) to 18 min (48 atoms, 2 k-points) on 16 vCPUs (AMD EPYC), summing to 27 min.", "Together these used 10 vCPU-hours.", "These runs were for 5 cuts of its faces together."]}}